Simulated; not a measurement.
{"formula": "Y5GaSe4", "space_group": "I4/m", "property": "Bader charges", "method": {"name": "r²SCAN, with Bader's analysis of the density", "program": "our DFT code", "known_error": "In our tests on over 100 crystals, our DFT code's and VASP's mean charges of an element differed by 0.01 e in the median, and by about 0.3 e at most, in perchlorates, where our DFT code's match a calculation with all the electrons."}, "notes": ["A Bader charge is not an oxidation state: in a salt it's usually smaller, and in an alloy it also counts how the atoms share the space.", "Our own script averages the atoms' charges, and gives any maximum of the density on a bond between two like atoms of a non-metal or metalloid to those atoms.", "Electrons between the atoms, as in an electride, count as an atom's unless the density has a maximum there."], "values": {"mean_charges_e": {"Y": 1.71, "Ga": -2.21, "Se": -1.58}, "mean_basin_volumes_Å3": {"Y": 16.3, "Ga": 34.5, "Se": 32.1}}, "structure": {"cell": {"a": 9.196, "c": 5.784}, "sites": [["Y", "2a", 0, 0, 0], ["Y", "8h", 0.2087, 0.4029, 0], ["Ga", "2b", 0, 0, 0.5], ["Se", "8h", 0.0971, 0.6974, 0]], "relaxed_in": "r²SCAN", "starting_structure": "a calculated one from the Alexandria database"}, "ground_state": {"method": "r²SCAN", "program": "our DFT code", "energy_above_hull_meV_per_atom": 0, "magnetic_order": "none"}, "run_times": {"this_property": ["Our DFT code, r²SCAN single point with Bader charges (10 atoms, 360 k-points): 23 s on 4 vCPUs (AMD EPYC)."]}}